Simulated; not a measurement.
{"material": "amorphous Ge₃₁Sb₃₀Se₂₅Te₁₄", "family": "infrared chalcogenide glasses", "design": {"base": "Ge", "second": "Se", "second_percent": 25, "third": "Te", "third_percent": 14, "fourth": "Sb", "fourth_percent": 30}, "nominal_atomic_percent": {"Ge": 31.0, "Sb": 30.0, "Se": 25.0, "Te": 14.0}, "method": "One cell of this glass, which learned potentials quenched from the melt and DFT then relaxed. One cell's values scatter about the glass's. The melts were cooled under a load, which was chosen to bring six trial glasses near their measured densities. So fast a quench leaves more disorder than a real glass has, and the composition may really crystallise or unmix. VASP then calculated the cells in r²SCAN+rVV10 at one k-point, without spin. A cell counts as relaxed if no force is over 0.15 eV/Å. A learned potential proposes how the ions follow a strain or a field, and directions in which it slides are pinned. That can leave one cell's modulus a fifth too high. The moduli are Voigt's averages, an upper bound. Neighbours are counted within 0.4 Å of the sum of their covalent radii but not across four-membered rings, and their means are over the atoms. The mean bond length averages each kind of bond's median. The formation energy is from the elements' crystals and molecules, whose runs had their own cutoff and k-meshes, with no correction. The electrons' responses are plain r²SCAN's. The spectrum is of independent electrons on a finer mesh, with the empty bands raised by HSE06's shift. Tauc's line is fitted where α is 100,000 to 400,000 per cm. The index is at 1550 nm, from that spectrum alone. The index leaves out the defects' absorption, below the Tauc gap or under 0.25 eV in r²SCAN. A nearly gapless cell's index can be a fifth from the others'.", "check_against_measurements": {"summary": "Against measurements on chalcogenide films and glasses, this method's mean error, and its root-mean-square error in a change, were: density 3% low and 4% (32 cases, and 1 with no value); Young's modulus 14% low and 20% (32 cases); index 7% high and 11% (18 cases); dielectric constant κ 4% high and 24% (8 cases, and 2 with no value); Tauc gap 22% low and 29% (27 cases). Over amorphous materials of all sorts, they were 1% high and 2% for 50 bond lengths, and 1% high and 13% for 53 coordination numbers. Between like materials the Tauc gap did no better than predicting no change. There were too few cases to judge dielectric constant κ. No formation energy or thermal conductivity was compared.", "properties": {"density": {"bar": "met", "least_change_taken_as_resolved": "10%"}, "Young's modulus": {"bar": "missed, with an error in a change of 20%, against a bar of 13% and 44% for predicting no change", "least_change_taken_as_resolved": "22%"}, "refractive index": {"bar": "missed, with an error in a change of 11%, against a bar of 3.5% and 22% for predicting no change", "least_change_taken_as_resolved": "13%"}, "mean bond length": {"bar": "missed, with an error in a change of 2.7% among films, against a bar of 2% and 22% for predicting no change", "least_change_taken_as_resolved": "4%"}, "mean coordination number": {"bar": "missed, with an error in a change of 13% (15% among films), against a bar of 10% and 69% for predicting no change", "least_change_taken_as_resolved": "17%"}}, "failed": {"Tauc gap, between like materials": "an error in a change of 29%, against a bar of 9% and 24% for predicting no change"}}, "atoms_in_the_cell": {"Ge": 31, "Sb": 30, "Se": 25, "Te": 14}, "density_g_per_cm3": 5.385, "youngs_modulus_gpa": 32.337, "mean_coordination": 3.0, "mean_bond_length_angstrom": 2.636, "formation_energy_ev_per_atom": -0.014, "refractive_index": 4.553, "tauc_gap_ev": 0.512, "bulk_modulus_gpa": 22.835, "shear_modulus_gpa": 12.792, "hse06_gap_between_levels_at_gamma_ev": 0.633, "failures": ["It gave no response to a field. The electrons didn't reach self-consistency."], "structure_from_the_learned_potential": {"cubic_cell_side_angstrom": 14.283, "positions_angstrom": {"Ge": [[12.268, 5.082, 14.185], [5.298, 8.7, 12.095], [6.97, 5.285, 13.622], [7.548, 12.637, 3.681], [7.589, 1.982, 1.994], [8.017, 4.843, 3.913], [2.999, 5.111, 9.094], [9.058, 3.338, 7.458], [1.878, 10.0, 5.174], [12.602, 11.798, 8.676], [5.319, 5.842, 9.154], [11.454, 12.98, 5.297], [0.097, 14.212, 10.777], [12.513, 10.995, 6.334], [3.354, 2.227, 6.308], [5.979, 0.211, 2.946], [10.376, 0.357, 10.299], [1.894, 1.734, 10.917], [5.688, 13.853, 6.86], [4.931, 8.178, 9.749], [12.901, 8.17, 3.704], [12.105, 4.639, 9.561], [11.317, 6.703, 10.983], [11.962, 1.838, 2.814], [10.057, 12.669, 3.264], [13.724, 4.968, 1.854], [5.492, 3.43, 6.192], [1.59, 5.767, 11.041], [9.095, 2.36, 13.119], [2.424, 2.742, 8.666], [5.462, 5.803, 6.729]], "Sb": [[13.995, 8.728, 6.072], [12.027, 11.75, 12.922], [6.12, 3.647, 10.427], [1.803, 6.537, 7.185], [9.492, 14.128, 6.797], [2.678, 9.048, 8.647], [6.032, 9.893, 1.218], [6.527, 11.621, 9.849], [13.127, 10.17, 10.709], [9.062, 11.256, 12.226], [3.703, 7.606, 13.917], [8.645, 9.368, 0.065], [3.985, 14.241, 4.854], [7.395, 13.448, 13.079], [0.158, 8.798, 1.564], [1.193, 12.979, 3.276], [1.284, 3.717, 12.761], [3.741, 6.898, 5.089], [12.193, 0.289, 12.338], [3.606, 1.067, 0.193], [14.228, 4.374, 6.15], [8.236, 6.305, 1.635], [11.679, 13.672, 1.417], [6.822, 1.963, 7.975], [10.255, 8.605, 3.811], [2.407, 10.331, 2.596], [10.107, 3.37, 4.931], [4.197, 9.52, 6.276], [8.945, 5.907, 8.316], [0.702, 11.698, 13.826]], "Se": [[4.45, 12.619, 8.478], [13.616, 13.962, 8.519], [8.069, 0.684, 10.948], [10.372, 10.537, 2.085], [12.381, 5.803, 3.627], [1.845, 7.901, 12.089], [6.708, 2.681, 13.923], [5.05, 11.081, 11.95], [5.93, 3.667, 3.84], [12.977, 3.63, 12.412], [1.937, 3.402, 4.812], [6.795, 9.288, 8.741], [6.781, 10.376, 3.62], [13.335, 11.771, 2.493], [14.178, 2.676, 2.033], [7.498, 12.34, 6.154], [10.859, 1.999, 8.493], [5.78, 7.428, 2.034], [8.916, 1.157, 4.364], [4.778, 13.256, 1.202], [0.08, 2.9, 8.252], [4.549, 5.285, 13.092], [8.928, 0.205, 0.633], [7.488, 7.846, 12.427], [11.352, 5.818, 7.412]], "Te": [[13.134, 0.671, 4.948], [10.032, 12.313, 9.085], [1.415, 11.954, 11.082], [13.847, 6.733, 9.702], [8.588, 4.664, 11.414], [1.601, 6.333, 1.872], [10.125, 9.718, 6.353], [10.156, 3.976, 0.946], [11.778, 7.492, 13.425], [7.706, 6.777, 5.772], [4.068, 0.565, 11.76], [1.216, 12.349, 6.072], [0.834, 0.151, 0.114], [10.484, 8.955, 10.064]]}}, "structure_relaxed_by_dft": {"cubic_cell_side_angstrom": 14.391, "positions_angstrom": {"Ge": [[12.246, 5.025, 14.154], [5.364, 8.6, 12.264], [7.018, 5.22, 13.819], [7.642, 12.839, 3.766], [7.71, 1.962, 1.992], [8.251, 4.882, 3.988], [2.941, 5.146, 9.043], [9.339, 3.402, 7.64], [1.822, 9.98, 5.218], [12.578, 11.935, 8.727], [5.278, 5.839, 9.21], [11.544, 13.062, 5.292], [14.314, 14.369, 10.835], [12.646, 11.106, 6.36], [3.56, 2.201, 6.356], [5.997, 0.297, 3.089], [10.294, 0.303, 10.482], [1.75, 1.74, 10.894], [5.667, 13.75, 7.422], [5.063, 8.187, 9.875], [12.822, 8.365, 3.692], [12.553, 4.751, 9.172], [11.482, 6.733, 10.775], [12.087, 1.911, 2.99], [10.144, 12.912, 3.239], [13.652, 5.109, 1.77], [5.671, 3.461, 6.31], [1.551, 5.809, 11.008], [9.043, 2.228, 13.144], [2.388, 2.76, 8.63], [5.57, 5.827, 6.796]], "Sb": [[13.97, 8.743, 6.092], [12.105, 11.749, 13.129], [6.096, 3.588, 10.451], [1.813, 6.533, 7.053], [9.691, 14.338, 6.78], [2.994, 9.424, 8.685], [6.203, 9.961, 1.29], [6.498, 11.545, 10.105], [13.178, 10.348, 10.805], [9.037, 11.368, 12.281], [3.766, 7.564, 14.115], [8.77, 9.468, 0.026], [4.201, 14.232, 5.185], [7.249, 13.421, 13.217], [14.381, 9.025, 1.567], [1.31, 13.07, 3.359], [1.151, 3.732, 12.683], [3.835, 6.786, 5.06], [12.157, 0.199, 12.501], [3.585, 1.178, 0.188], [0.266, 4.4, 5.749], [8.457, 6.285, 1.579], [11.902, 13.975, 1.505], [7.083, 2.072, 8.092], [10.159, 8.887, 3.811], [2.328, 10.372, 2.636], [10.41, 3.407, 5.027], [4.271, 9.442, 6.131], [9.322, 6.051, 8.288], [0.777, 11.928, 13.836]], "Se": [[4.202, 11.889, 8.641], [13.506, 14.142, 8.595], [7.955, 0.567, 11.133], [10.469, 10.809, 2.07], [12.122, 6.049, 3.352], [1.926, 7.827, 12.222], [6.712, 2.654, 14.085], [5.043, 10.964, 12.248], [6.131, 3.738, 3.951], [12.963, 3.597, 12.343], [2.137, 3.019, 4.643], [7.029, 9.253, 9.027], [6.988, 10.525, 3.69], [13.47, 12.042, 2.527], [14.245, 2.885, 2.213], [7.672, 12.645, 6.262], [10.83, 2.43, 9.347], [6.026, 7.48, 2.076], [9.053, 1.269, 4.459], [4.732, 13.5, 1.291], [0.086, 2.961, 7.903], [4.595, 5.202, 13.44], [8.821, 0.044, 0.655], [7.57, 7.779, 12.669], [11.631, 5.975, 7.126]], "Te": [[13.226, 0.671, 5.134], [9.974, 12.438, 9.108], [1.333, 12.187, 11.055], [14.032, 7.016, 9.64], [8.496, 4.61, 11.577], [1.394, 6.538, 1.98], [10.224, 9.804, 6.426], [10.232, 3.795, 0.912], [11.719, 7.416, 13.295], [7.859, 6.834, 5.898], [3.981, 0.659, 11.799], [1.167, 12.367, 6.157], [0.851, 0.282, 0.079], [10.589, 9.093, 10.126]]}}, "run_times": ["melt and quench on a learned NEP in LAMMPS, and an anneal on PET-MAD-S 1.6, 6 runs (100 atoms): 834 to 1,157 s each on 4 vCPUs (AMD EPYC, Intel Xeon).", "r²SCAN+rVV10 relaxation in VASP, 6 runs (100 atoms): 504 to 1,378 s each on 16 vCPUs (AMD EPYC, Intel Xeon).", "r²SCAN response to a field in VASP, with no result: 4,007 s on 16 vCPUs (Intel Xeon).", "r²SCAN+rVV10 elastic constants in VASP, 6 runs (100 atoms): 630 to 2,066 s each on 16 vCPUs (AMD EPYC, Intel Xeon).", "HSE06 levels in VASP, 4 runs (100 atoms): 175 to 234 s each on 16 vCPUs (AMD EPYC, Intel Xeon).", "r²SCAN optical spectrum in VASP, 4 runs (100 atoms): 401 to 526 s each on 16 vCPUs (AMD EPYC, Intel Xeon).", "r²SCAN response to a field in VASP, 3 runs (100 atoms): 1,900 to 5,016 s each on 16 vCPUs (AMD EPYC, Intel Xeon).", "r²SCAN+rVV10 force constants in VASP, 2 runs (100 atoms): 736 to 824 s each on 16 vCPUs (AMD EPYC, Intel Xeon)."]}